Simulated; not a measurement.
{"subject": "A step of wet etching: the Si–Ge bond of SiHF₂–GeH₃, attacked in water by F⁻, with 3 further water molecules", "context": "The cluster is a free molecule that stands for one site of SiGe, with no lattice to hold it. The etchant is met in ammonium fluoride and buffered HF. Clusters and etchants are crossed systematically, so this needn't be a workable etch, and one step's rate isn't a film's etch rate.", "cluster_smiles": "F[SiH:1](F)[GeH3:2]", "etchant_smiles": "[F-:3]", "numbered_atoms": "1 is the centre, 2 leaves it, and 3 or an atom like it attacks. Protons on N, O, S and halogens are free to move, so the names are of the starting forms.", "total_charge": -1, "method": {"search": "A learned potential (OrbMol-v2), with a correction for the solvent that we fitted to DFT, searched at random for the complexes, intermediates and saddles, with protons passing directly or by way of the other molecules. It kept only paths on which the named etchant breaks the named bond, though a water may bind the centre too, and which leave the cluster's other bonds whole. So an attack by another of the molecules, on another bond or on a capping group may be faster. Most of that search ran on a quicker network that we taught to copy the potential, which then refined the lowest. All structures are closed shells, so no path by way of radicals, or of the solid's own electrons and holes, was searched.", "structures_and_vibrations": "B3LYP-D4 in PySCF, in a C-PCM continuum of water with SMD's radii (but at least 2 Å for metals), then converged the lowest candidates, followed each saddle downhill to both its ends by relaxations in short steps, and gave the vibrations, by differences of its forces. Its basis is def2-SVP on H to F, and def2-TZVP on heavier atoms without the main groups' f functions, with diffuse functions on N, chalcogens and halogens. Every structure, vibration and energy here is from DFT or beyond. ", "energies": "Final energies are single points by PySCF, in the def2-TZVPD basis with density fitting, in SMD's continuum of water at 25 °C, with SMD18's radii for Br and I and at least 2 Å for each metal. Elements past Kr have def2's scalar-relativistic core potentials, and there is no other relativity, no spin–orbit coupling and no counterpoise correction. The second continuum is C-PCM, with 1.2 times the van der Waals radii (1.32 Å for H, and at least 2.4 Å for metals) and no surface tensions. The values in a vacuum are on the same structures. There most ions with two or more negative charges don't bind their last electrons, which only the basis holds in. CCSD(T) is a composite estimate of its basis limit in a vacuum, with ωB97M-V's solvation energy added: Hartree–Fock in quadruple zeta, MP2's correlation extrapolated from triple and quadruple zeta (both by PySCF), and Psi4's DLPNO-CCSD(T) less its local MP2 in triple zeta, with its normal cut-offs, but for a tight one on pairs and looser ones on triples. The bases are jun-cc-pV(n+d)Z for H, B to F and Al to Cl, cc-pwCVnZ for the d block, and aug-cc-pwCVnZ less its highest diffuse shell for the heavier p block, with core potentials from Cu on. The d block's outer cores and the heavier p block's d shells are correlated, and other cores are frozen. On 14 small reactions of ours, the local approximation was 0.014 eV (0.6% of their mean size) from canonical CCSD(T) on average, and at most 0.04 eV (3%), and bound every complex a little too weakly.", "charges_and_bond_orders": "Charges, Wiberg's bond orders (both in intrinsic atomic orbitals) and frontier levels are ωB97M-V's in SMD. Atoms are numbered by their lines in that point's own structure, and angles are in degrees.", "free_energies": "A free energy adds to each method's energy the zero-point and thermal terms of a rigid rotor and harmonic oscillator, with Grimme's free-rotor entropy for soft modes, at 1 mol/L. Each state is the lowest arrangement that was found for it, with no symmetry number or entropy of conformers, so values are for one bond. Changes of conformer and of hydrogen bonds, the moves of protons away from an intermediate's centre or within the reactants' and products' complexes, and a metal's uptake of water are all taken to be fast.", "barriers_and_rates": "The barrier is the largest rise in free energy along the path, from the separate reactants, their complex, or any intermediate that is reached before that rise's top. B3LYP-D4, with estimated thermal terms, judges which minima off the path are so reached. But where such a minimum seemed deep enough to raise the barrier, and its way in lay within about 30 kJ/mol of that top, ωB97M-V at 25 °C settles it for all methods. Every method's barrier is along the path that is lowest by ωB97M-V, which needn't be its own lowest. Rates are Eyring's, with no tunnelling or recrossing. The continuum is that of pure water at 25 °C at every temperature, which is a rough stand-in for a hot or concentrated bath, and its own entropy is counted in the energy. Bringing molecules together costs a gas's entropy here, so a barrier from the separate reactants probably grows too fast with temperature, by roughly 15 kJ/mol in 100 K, and these rates give no reliable activation energy."}, "known_errors": "These calculations missed their check against measurements, in every method. On 31 measured rates of molecules in water, ωB97M-V's barriers are 13 kJ/mol (17%) off on average, which is over a hundredfold in rate. It orders 49 of 53 clearly different pairs of molecules' rates rightly, but its differences are about as far off as the measured ones are large. Against 19 etch rates of Si, Ge and their compounds, each taken as one site's barrier, it's 27 kJ/mol (30%) off, and orders only 16 of 21 clear pairs rightly, so it doesn't predict selectivities. Its 22 activation energies are 30 kJ/mol (51%) too low on average. No molecule tested an oxidation, fluoride's attack on Si, or any bond of Si or Ge but Si–O, and nothing tested HfO₂, ZrO₂, a low-k film or any III–V compound but AlN. For bonds of Ge, ωB97M-V rightly makes SiGe slower than Si in TMAH, but with a barrier 40 kJ/mol (46%) too high. That of Ge in H₂O₂ is 57 (83%) too high, which wrongly makes it slower than Si there, though it really etches far faster. In our own tests, three new searches in place of the one, with an earlier and less thorough way of following them up, moved 102 barriers by 4 kJ/mol (6%) on average, 13 of them by over 10, and by at most 26. Converging and vibrating the structures again in a triple-zeta basis on every atom moved 21 smaller cases' barriers by 1.2 kJ/mol (1.4%) on average, and by at most 4. The forces leave out the grid's response. Adding it, on a finer grid, moved 34 structures' free energies by 0.3 kJ/mol on average (0.4% of a typical barrier), and by at most 3.", "separate_reactants": {"about": "The zero of every level is the cluster alone at 1 mol/L, and the etchant together with its waters at 1 mol/L, each in the continuum.", "cluster": {"centre": "Si2", "centre's_charge": 1.38, "centre's_neighbours": [{"atoms": "Si2–Ge4", "group": "GeH₃, which leaves", "length_ang": 2.385, "bond_order": 0.95, "charge": 0.19}, {"atoms": "Si2–F1", "group": "F", "length_ang": 1.622, "bond_order": 0.63, "charge": -0.59, "hydrogen_bonds_accepted": 0, "angle_from_the_leaving_atom": 110}, {"atoms": "Si2–F3", "group": "F", "length_ang": 1.622, "bond_order": 0.63, "charge": -0.59, "hydrogen_bonds_accepted": 0, "angle_from_the_leaving_atom": 110}, {"atoms": "Si2–H5", "group": "H", "length_ang": 1.476, "bond_order": 0.88, "charge": -0.18, "angle_from_the_leaving_atom": 119}], "highest_filled_eV": -10.286, "lowest_empty_eV": 1.073}, "etchant_with_its_waters": {"molecules": "F⁻ + 3 H₂O", "highest_filled_eV": -11.043, "imaginary_modes_counted_as_real_per_cm": ["44i"]}}, "mechanism": "associative: the centre takes a new group, and the bond breaks afterwards", "lowest_path_found": [{"point": "held point 1", "what": "No lower saddle was found for this part, in which Si2–F5 forms. In its place this is the structure relaxed with Si2–F5 held apart, from which DFT falls to the bonded side when it's let go.", "force_left_on_that_bond_eV_per_ang": 0.12, "free_energy_at_25_C_kJ_per_mol": {"ωB97M-V": 27.6, "PBE0-D3(BJ)": 28.9, "r²SCAN-D4": 25.9, "LC-ωPBE-D3(BJ)": 28.8, "CCSD(T)": 29.7, "ωB97M-V in C-PCM": 36.2}, "energy_without_thermal_terms_by_ωB97M-V_kJ_per_mol": -25.6, "centre": "Si2", "centre's_charge": 1.36, "centre's_neighbours": [{"atoms": "Si2–Ge4", "group": "GeH₃, which leaves", "length_ang": 2.387, "bond_order": 0.95, "charge": 0.19}, {"atoms": "Si2–F1", "group": "F", "length_ang": 1.627, "bond_order": 0.62, "charge": -0.59, "hydrogen_bonds_accepted": 0, "angle_from_the_leaving_atom": 108}, {"atoms": "Si2–F3", "group": "F", "length_ang": 1.62, "bond_order": 0.63, "charge": -0.58, "hydrogen_bonds_accepted": 0, "angle_from_the_leaving_atom": 111}, {"atoms": "Si2–F5", "group": "F", "length_ang": 3.276, "bond_order": 0, "charge": -0.69, "hydrogen_bonds_accepted": 3, "angle_from_the_leaving_atom": 81}, {"atoms": "Si2–H9", "group": "H", "length_ang": 1.472, "bond_order": 0.88, "charge": -0.18, "angle_from_the_leaving_atom": 120}]}, {"point": "intermediate 1", "what": "an adduct", "molecules": "GeSiH₄F₃⁻ + 3 H₂O", "free_energy_at_25_C_kJ_per_mol": {"ωB97M-V": -14.3, "PBE0-D3(BJ)": -8.5, "r²SCAN-D4": -13.9, "LC-ωPBE-D3(BJ)": -7.3, "CCSD(T)": -9.1, "ωB97M-V in C-PCM": -20.5}, "energy_without_thermal_terms_by_ωB97M-V_kJ_per_mol": -82.3, "centre": "Si2", "centre's_charge": 1.4, "centre's_neighbours": [{"atoms": "Si2–Ge4", "group": "GeH₃, which leaves", "length_ang": 2.399, "bond_order": 0.9, "charge": 0.11}, {"atoms": "Si2–F1", "group": "F", "length_ang": 1.667, "bond_order": 0.56, "charge": -0.59, "hydrogen_bonds_accepted": 1, "angle_from_the_leaving_atom": 118}, {"atoms": "Si2–F3", "group": "F", "length_ang": 1.731, "bond_order": 0.47, "charge": -0.67, "hydrogen_bonds_accepted": 0, "angle_from_the_leaving_atom": 90}, {"atoms": "Si2–F5", "group": "F", "length_ang": 1.768, "bond_order": 0.43, "charge": -0.64, "hydrogen_bonds_accepted": 1, "angle_from_the_leaving_atom": 92}, {"atoms": "Si2–H9", "group": "H", "length_ang": 1.482, "bond_order": 0.86, "charge": -0.22, "angle_from_the_leaving_atom": 127}]}, {"point": "saddle 1", "what": "Between the two ends of its descents, Si2–O6 forms.", "unstable_mode_per_cm": "72i", "that_mode_mostly_changes": ["Si2–O6"], "free_energy_at_25_C_kJ_per_mol": {"ωB97M-V": 17.0, "PBE0-D3(BJ)": 27.4, "r²SCAN-D4": 15.5, "LC-ωPBE-D3(BJ)": 29.8, "CCSD(T)": 26.2, "ωB97M-V in C-PCM": 7.6}, "energy_without_thermal_terms_by_ωB97M-V_kJ_per_mol": -57.5, "note": "By ωB97M-V, with the thermal terms, it lies under a neighbouring minimum, and so is no barrier from that side.", "centre": "Si2", "centre's_charge": 1.43, "centre's_neighbours": [{"atoms": "Si2–Ge4", "group": "GeH₃, which leaves", "length_ang": 2.442, "bond_order": 0.83, "charge": 0.06}, {"atoms": "Si2–F1", "group": "F", "length_ang": 1.738, "bond_order": 0.46, "charge": -0.62, "hydrogen_bonds_accepted": 1, "angle_from_the_leaving_atom": 91}, {"atoms": "Si2–F3", "group": "F", "length_ang": 1.686, "bond_order": 0.53, "charge": -0.64, "hydrogen_bonds_accepted": 0, "angle_from_the_leaving_atom": 161}, {"atoms": "Si2–F5", "group": "F", "length_ang": 1.716, "bond_order": 0.49, "charge": -0.65, "hydrogen_bonds_accepted": 0, "angle_from_the_leaving_atom": 88}, {"atoms": "Si2–O6", "group": "OH₂", "length_ang": 2.441, "bond_order": 0.16, "charge": -0.76, "hydrogen_bonds_accepted": 0, "angle_from_the_leaving_atom": 84}, {"atoms": "Si2–H9", "group": "H", "length_ang": 1.495, "bond_order": 0.82, "charge": -0.26, "angle_from_the_leaving_atom": 101}]}, {"point": "intermediate 2", "what": "an adduct", "molecules": "GeSiH₆OF₃⁻ + 2 H₂O", "free_energy_at_25_C_kJ_per_mol": {"ωB97M-V": 17.4, "PBE0-D3(BJ)": 27.2, "r²SCAN-D4": 14.4, "LC-ωPBE-D3(BJ)": 29.5, "CCSD(T)": 26.1, "ωB97M-V in C-PCM": 6.2}, "energy_without_thermal_terms_by_ωB97M-V_kJ_per_mol": -59.9, "centre": "Si2", "centre's_charge": 1.44, "centre's_neighbours": [{"atoms": "Si2–Ge4", "group": "GeH₃, which leaves", "length_ang": 2.464, "bond_order": 0.79, "charge": 0.02}, {"atoms": "Si2–F1", "group": "F", "length_ang": 1.752, "bond_order": 0.45, "charge": -0.63, "hydrogen_bonds_accepted": 1, "angle_from_the_leaving_atom": 92}, {"atoms": "Si2–F3", "group": "F", "length_ang": 1.719, "bond_order": 0.48, "charge": -0.66, "hydrogen_bonds_accepted": 0, "angle_from_the_leaving_atom": 89}, {"atoms": "Si2–F5", "group": "F", "length_ang": 1.707, "bond_order": 0.49, "charge": -0.65, "hydrogen_bonds_accepted": 0, "angle_from_the_leaving_atom": 169}, {"atoms": "Si2–O6", "group": "OH₂", "length_ang": 2.066, "bond_order": 0.31, "charge": -0.71, "hydrogen_bonds_accepted": 0, "angle_from_the_leaving_atom": 88}, {"atoms": "Si2–H9", "group": "H", "length_ang": 1.506, "bond_order": 0.8, "charge": -0.28, "angle_from_the_leaving_atom": 96}]}, {"point": "saddle 2", "what": "Between the two ends of its descents, Si2–Ge4 breaks.", "unstable_mode_per_cm": "61i", "that_mode_mostly_changes": ["Si2–Ge4"], "free_energy_at_25_C_kJ_per_mol": {"ωB97M-V": 29.0, "PBE0-D3(BJ)": 39.5, "r²SCAN-D4": 26.7, "LC-ωPBE-D3(BJ)": 58.7, "CCSD(T)": 35.2, "ωB97M-V in C-PCM": 22.4}, "energy_without_thermal_terms_by_ωB97M-V_kJ_per_mol": -43.7, "centre": "Si2", "centre's_charge": 1.72, "centre's_neighbours": [{"atoms": "Si2–Ge4", "group": "GeH₃, which leaves", "length_ang": 3.303, "bond_order": 0.19, "charge": -0.33}, {"atoms": "Si2–F1", "group": "F", "length_ang": 1.677, "bond_order": 0.54, "charge": -0.64, "hydrogen_bonds_accepted": 0, "angle_from_the_leaving_atom": 92}, {"atoms": "Si2–F3", "group": "F", "length_ang": 1.652, "bond_order": 0.56, "charge": -0.61, "hydrogen_bonds_accepted": 0, "angle_from_the_leaving_atom": 80}, {"atoms": "Si2–F5", "group": "F", "length_ang": 1.646, "bond_order": 0.57, "charge": -0.62, "hydrogen_bonds_accepted": 0, "angle_from_the_leaving_atom": 171}, {"atoms": "Si2–O8", "group": "OH₂", "length_ang": 1.881, "bond_order": 0.42, "charge": -0.72, "hydrogen_bonds_accepted": 0, "angle_from_the_leaving_atom": 78}, {"atoms": "Si2–H9", "group": "H", "length_ang": 1.471, "bond_order": 0.81, "charge": -0.25, "angle_from_the_leaving_atom": 75}]}, {"point": "intermediate 3", "what": "an intermediate with the bond broken and a new group on the centre", "molecules": "SiH₃OF₃ + GeH₃⁻ + 2 H₂O", "free_energy_at_25_C_kJ_per_mol": {"ωB97M-V": 10.0, "PBE0-D3(BJ)": 14.6, "r²SCAN-D4": 0.4, "LC-ωPBE-D3(BJ)": 34.5, "CCSD(T)": 14.8, "ωB97M-V in C-PCM": -1.0}, "energy_without_thermal_terms_by_ωB97M-V_kJ_per_mol": -55.0, "centre": "Si2", "centre's_charge": 1.8, "centre's_neighbours": [{"atoms": "Si2–Ge4", "group": "GeH₃, which leaves", "length_ang": 6.125, "bond_order": 0, "charge": -0.37}, {"atoms": "Si2–F1", "group": "F", "length_ang": 1.64, "bond_order": 0.6, "charge": -0.61, "hydrogen_bonds_accepted": 0, "angle_from_the_leaving_atom": 115}, {"atoms": "Si2–F3", "group": "F", "length_ang": 1.697, "bond_order": 0.5, "charge": -0.66, "hydrogen_bonds_accepted": 0, "angle_from_the_leaving_atom": 85}, {"atoms": "Si2–F5", "group": "F", "length_ang": 1.697, "bond_order": 0.5, "charge": -0.66, "hydrogen_bonds_accepted": 0, "angle_from_the_leaving_atom": 90}, {"atoms": "Si2–O6", "group": "OH₂", "length_ang": 1.726, "bond_order": 0.57, "charge": -0.73, "hydrogen_bonds_accepted": 0, "angle_from_the_leaving_atom": 3}, {"atoms": "Si2–H9", "group": "H", "length_ang": 1.472, "bond_order": 0.83, "charge": -0.25, "angle_from_the_leaving_atom": 125}], "imaginary_modes_counted_as_real_per_cm": ["41i"]}, {"point": "saddle 3", "what": "Between the two ends of its descents, H13 moves from O6 to O8 and H17 moves from O8 to Ge4.", "unstable_mode_per_cm": "523i", "that_mode_mostly_changes": ["O8–H13", "O6–H13"], "free_energy_at_25_C_kJ_per_mol": {"ωB97M-V": 7.2, "PBE0-D3(BJ)": 12.1, "r²SCAN-D4": -5.3, "LC-ωPBE-D3(BJ)": 28.1, "CCSD(T)": 15.2, "ωB97M-V in C-PCM": -3.2}, "energy_without_thermal_terms_by_ωB97M-V_kJ_per_mol": -43.4, "note": "By ωB97M-V, with the thermal terms, it lies under a neighbouring minimum, and so is no barrier from that side.", "centre": "Si2", "centre's_charge": 1.79, "centre's_neighbours": [{"atoms": "Si2–Ge4", "group": "GeH₃, which leaves", "length_ang": 5.032, "bond_order": 0, "charge": -0.36}, {"atoms": "Si2–F1", "group": "F", "length_ang": 1.702, "bond_order": 0.5, "charge": -0.66, "hydrogen_bonds_accepted": 0, "angle_from_the_leaving_atom": 44}, {"atoms": "Si2–F3", "group": "F", "length_ang": 1.645, "bond_order": 0.59, "charge": -0.61, "hydrogen_bonds_accepted": 0, "angle_from_the_leaving_atom": 133}, {"atoms": "Si2–F5", "group": "F", "length_ang": 1.709, "bond_order": 0.5, "charge": -0.66, "hydrogen_bonds_accepted": 0, "angle_from_the_leaving_atom": 135}, {"atoms": "Si2–O6", "group": "OH₂", "length_ang": 1.705, "bond_order": 0.61, "charge": -0.79, "hydrogen_bonds_accepted": 0, "angle_from_the_leaving_atom": 63}, {"atoms": "Si2–H9", "group": "H", "length_ang": 1.474, "bond_order": 0.82, "charge": -0.26, "angle_from_the_leaving_atom": 79}], "other_changing_bonds": [{"atoms": "O6–H13", "length_ang": 1.202, "bond_order": 0.41}, {"atoms": "O8–H13", "length_ang": 1.208, "bond_order": 0.42}, {"atoms": "O8–H17", "length_ang": 1.038, "bond_order": 0.65}]}, {"point": "the products' complex", "molecules": "SiH₂OF₃⁻ + GeH₄ + 2 H₂O", "free_energy_at_25_C_kJ_per_mol": {"ωB97M-V": -117.5, "PBE0-D3(BJ)": -96.7, "r²SCAN-D4": -114.2, "LC-ωPBE-D3(BJ)": -104.1, "CCSD(T)": -113.4, "ωB97M-V in C-PCM": -120.8}, "energy_without_thermal_terms_by_ωB97M-V_kJ_per_mol": -180.8, "centre": "Si2", "centre's_charge": 1.75, "centre's_neighbours": [{"atoms": "Si2–Ge4", "group": "GeH₄, which leaves", "length_ang": 4.372, "bond_order": 0, "charge": 0.39}, {"atoms": "Si2–F1", "group": "F", "length_ang": 1.731, "bond_order": 0.47, "charge": -0.64, "hydrogen_bonds_accepted": 1}, {"atoms": "Si2–F3", "group": "F", "length_ang": 1.647, "bond_order": 0.58, "charge": -0.61, "hydrogen_bonds_accepted": 0}, {"atoms": "Si2–F5", "group": "F", "length_ang": 1.72, "bond_order": 0.49, "charge": -0.66, "hydrogen_bonds_accepted": 0}, {"atoms": "Si2–O6", "group": "OH", "length_ang": 1.68, "bond_order": 0.69, "charge": -0.88, "hydrogen_bonds_accepted": 1}, {"atoms": "Si2–H9", "group": "H", "length_ang": 1.476, "bond_order": 0.82, "charge": -0.25}], "imaginary_modes_counted_as_real_per_cm": ["8i"]}], "barrier": {"at_25_C_kJ_per_mol": {"ωB97M-V": 43.3, "PBE0-D3(BJ)": 48.0, "r²SCAN-D4": 40.6, "LC-ωPBE-D3(BJ)": 66.0, "CCSD(T)": 44.3, "ωB97M-V in C-PCM": 42.9}, "range_over_the_methods_kJ_per_mol": 25.4, "that_range_as_percent_of_ωB97M-V's_barrier": 59, "by_ωB97M-V_it_runs": "from intermediate 1 to saddle 2", "its_parts_by_ωB97M-V_kJ_per_mol": {"energy_in_a_vacuum": 68.8, "the_continuum": -30.1, "zero_point_energy": -1.0, "thermal_enthalpy": -4.5, "minus_T_times_entropy": 10.1}, "the_same_rise_by_the_structures'_B3LYP-D4_kJ_per_mol": 60.8}, "rates": [{"celsius": 25, "barrier_by_ωB97M-V_kJ_per_mol": 43.3, "log10_of_the_rate_per_second_with_1_mol_per_L_of_etchant": {"ωB97M-V": 5.2, "PBE0-D3(BJ)": 4.4, "r²SCAN-D4": 5.7, "LC-ωPBE-D3(BJ)": 1.2, "CCSD(T)": 5.0, "ωB97M-V in C-PCM": 5.3}, "log10_of_the_dilute_rate_constant_from_the_separate_reactants_by_ωB97M-V_L_per_mol_s": 7.7}, {"celsius": 80, "barrier_by_ωB97M-V_kJ_per_mol": 44.9, "log10_of_the_rate_per_second_with_1_mol_per_L_of_etchant": {"ωB97M-V": 6.2, "PBE0-D3(BJ)": 5.3, "r²SCAN-D4": 6.6, "LC-ωPBE-D3(BJ)": 2.5, "CCSD(T)": 5.9, "ωB97M-V in C-PCM": 6.1}}], "no_reactants'_complex": "By ωB97M-V at 25 °C, the lowest that was found lies above both the separate reactants and a saddle or held point that leads on from it, so it's left out, and the path starts from the separate reactants.", "another_path": {"mechanism": "associative: the centre takes a new group, and the bond breaks afterwards", "points": ["held point 1", "intermediate 1", {"point": "saddle 4", "what": "Between the two ends of its descents, Si2–Ge4 breaks.", "unstable_mode_per_cm": "78i", "that_mode_mostly_changes": ["Si2–Ge4"], "free_energy_at_25_C_kJ_per_mol": {"ωB97M-V": 31.5, "PBE0-D3(BJ)": 40.2, "r²SCAN-D4": 29.3, "LC-ωPBE-D3(BJ)": 59.2, "CCSD(T)": 32.0, "ωB97M-V in C-PCM": 22.5}, "energy_without_thermal_terms_by_ωB97M-V_kJ_per_mol": -21.4, "centre": "Si2", "centre's_charge": 1.78, "centre's_neighbours": [{"atoms": "Si2–Ge4", "group": "GeH₃, which leaves", "length_ang": 3.208, "bond_order": 0.21, "charge": -0.36}, {"atoms": "Si2–F1", "group": "F", "length_ang": 1.597, "bond_order": 0.65, "charge": -0.57, "hydrogen_bonds_accepted": 0, "angle_from_the_leaving_atom": 85}, {"atoms": "Si2–F3", "group": "F", "length_ang": 1.616, "bond_order": 0.62, "charge": -0.59, "hydrogen_bonds_accepted": 0, "angle_from_the_leaving_atom": 170}, {"atoms": "Si2–F5", "group": "F", "length_ang": 1.6, "bond_order": 0.64, "charge": -0.57, "hydrogen_bonds_accepted": 0, "angle_from_the_leaving_atom": 84}, {"atoms": "Si2–H9", "group": "H", "length_ang": 1.454, "bond_order": 0.86, "charge": -0.17, "angle_from_the_leaving_atom": 65}]}, {"point": "intermediate 4", "what": "an intermediate with the bond broken and a new group on the centre", "molecules": "SiHF₃ + GeH₃⁻ + 3 H₂O", "free_energy_at_25_C_kJ_per_mol": {"ωB97M-V": 26.2, "PBE0-D3(BJ)": 37.2, "r²SCAN-D4": 25.1, "LC-ωPBE-D3(BJ)": 55.4, "CCSD(T)": 25.1, "ωB97M-V in C-PCM": 16.8}, "energy_without_thermal_terms_by_ωB97M-V_kJ_per_mol": -25.1, "centre": "Si2", "centre's_charge": 1.84, "centre's_neighbours": [{"atoms": "Si2–Ge4", "group": "GeH₃, which leaves", "length_ang": 3.629, "bond_order": 0.06, "charge": -0.41}, {"atoms": "Si2–F1", "group": "F", "length_ang": 1.59, "bond_order": 0.66, "charge": -0.57, "hydrogen_bonds_accepted": 0, "angle_from_the_leaving_atom": 80}, {"atoms": "Si2–F3", "group": "F", "length_ang": 1.597, "bond_order": 0.65, "charge": -0.57, "hydrogen_bonds_accepted": 0, "angle_from_the_leaving_atom": 165}, {"atoms": "Si2–F5", "group": "F", "length_ang": 1.59, "bond_order": 0.66, "charge": -0.57, "hydrogen_bonds_accepted": 0, "angle_from_the_leaving_atom": 84}, {"atoms": "Si2–H9", "group": "H", "length_ang": 1.451, "bond_order": 0.86, "charge": -0.17, "angle_from_the_leaving_atom": 56}]}, {"point": "held point 2", "what": "No lower saddle was found for this part, in which Si2–O8 forms. In its place this is the structure relaxed with Si2–O8 held apart, from which DFT falls to the bonded side when it's let go.", "force_left_on_that_bond_eV_per_ang": 0.06, "free_energy_at_25_C_kJ_per_mol": {"ωB97M-V": 24.6, "PBE0-D3(BJ)": 36.0, "r²SCAN-D4": 25.2, "LC-ωPBE-D3(BJ)": 55.5, "CCSD(T)": 23.2, "ωB97M-V in C-PCM": 16.9}, "energy_without_thermal_terms_by_ωB97M-V_kJ_per_mol": -32.4, "note": "By ωB97M-V, with the thermal terms, it lies under a neighbouring minimum, and so is no barrier from that side.", "centre": "Si2", "centre's_charge": 1.86, "centre's_neighbours": [{"atoms": "Si2–Ge4", "group": "GeH₃, which leaves", "length_ang": 3.873, "bond_order": 0, "charge": -0.39}, {"atoms": "Si2–F1", "group": "F", "length_ang": 1.594, "bond_order": 0.66, "charge": -0.57, "hydrogen_bonds_accepted": 0, "angle_from_the_leaving_atom": 98}, {"atoms": "Si2–F3", "group": "F", "length_ang": 1.59, "bond_order": 0.66, "charge": -0.57, "hydrogen_bonds_accepted": 0, "angle_from_the_leaving_atom": 71}, {"atoms": "Si2–F5", "group": "F", "length_ang": 1.596, "bond_order": 0.65, "charge": -0.57, "hydrogen_bonds_accepted": 0, "angle_from_the_leaving_atom": 156}, {"atoms": "Si2–O8", "group": "OH₂", "length_ang": 3.368, "bond_order": 0, "charge": -0.79, "hydrogen_bonds_accepted": 1, "angle_from_the_leaving_atom": 76}, {"atoms": "Si2–H9", "group": "H", "length_ang": 1.447, "bond_order": 0.87, "charge": -0.18, "angle_from_the_leaving_atom": 53}]}, "intermediate 3", "saddle 3", "the products' complex"], "barrier_at_25_C_kJ_per_mol": {"ωB97M-V": 45.8, "PBE0-D3(BJ)": 48.7, "r²SCAN-D4": 43.2, "LC-ωPBE-D3(BJ)": 66.5, "CCSD(T)": 41.1, "ωB97M-V in C-PCM": 43.0}}, "net_reaction": {"about": "That bond's reaction with the neutral reagent, between separate molecules in the continuum with no explicit water, each at 1 mol/L but for water, which is pure. Against eight measured equilibria, ωB97M-V's net reactions are 28 kJ/mol (109%) too favourable for the four in which HF replaces a borate's OH, and 6 (47%) off on average for the rest. Against the NBS tables (Wagman et al., J. Phys. Chem. Ref. Data 11, Suppl. 2, 1982), ωB97M-V in SMD hydrates a lone HF 14 kJ/mol (43%) too weakly, and a water 4 kJ/mol (16%) too strongly, which by itself makes the side with HF too high.", "smiles": "F + F[SiH](F)[GeH3] >> F[SiH](F)F + [GeH4]", "free_energy_at_25_C_kJ_per_mol": {"ωB97M-V": -138.0, "PBE0-D3(BJ)": -122.1, "r²SCAN-D4": -139.4, "LC-ωPBE-D3(BJ)": -127.5, "CCSD(T)": -138.3, "ωB97M-V in C-PCM": -141.9}, "energy_without_thermal_terms_by_ωB97M-V_kJ_per_mol": -131.9}, "other_saddles_or_held_points": {"about": "These are the structures' own B3LYP-D4 energies, with no thermal terms, above the separate reactants. None is on the paths above.", "list": [{"between": ["the products' complex", "an intermediate with the bond broken and a new group on the centre"], "is_a_saddle": true, "energy_kJ_per_mol": -11.8, "changing_bonds_ang": ["Ge–H 1.87", "O–H 1.23"]}, {"between": ["intermediate 3", "an intermediate with the bond broken and a new group on the centre"], "is_a_saddle": true, "energy_kJ_per_mol": -3.9, "changing_bonds_ang": ["Si–O 2.96"]}, {"between": ["intermediate 2", "an intermediate with the bond broken and a new group on the centre"], "is_a_saddle": true, "energy_kJ_per_mol": 2.3, "changing_bonds_ang": ["Si–Ge 3.39", "O–H 1.43", "O–H 1.06"]}, {"between": ["the products' complex", "intermediate 2"], "is_a_saddle": true, "energy_kJ_per_mol": 4.1, "changing_bonds_ang": ["Si–Ge 3.23", "Ge–H 2.68", "O–H 1.07", "O–H 1.43"]}]}, "starts_in_the_search": 8193, "series": ["Si–GeH₃, with H or F on the centre, in which what changes is the number of F groups on the centre", "SiHF₂–GeH₃ with each etchant"], "structures_ang": {"the separate cluster": ["F -2.198 0.396 0.421", "Si -0.675 0.909 0.205", "F -0.264 1.556 1.635", "Ge 0.748 -0.937 -0.296", "H -0.744 2.029 -0.755", "H 2.191 -0.422 -0.421", "H 0.292 -1.558 -1.626", "H 0.650 -1.973 0.837"], "held point 1": ["F -2.557 -1.942 1.121", "Si -1.355 -0.947 0.663", "F -2.125 0.446 0.356", "Ge -0.373 -1.843 -1.319", "F 1.061 1.228 0.252", "O -0.009 2.404 2.300", "O 2.711 -0.710 0.715", "O -0.095 2.225 -1.841", "H -0.530 -0.747 1.866", "H 0.191 -0.729 -2.210", "H -1.450 -2.632 -2.086", "H 0.762 -2.800 -0.908", "H -0.965 2.295 2.193", "H 0.387 1.941 1.509", "H 2.056 0.017 0.515", "H 2.362 -1.492 0.264", "H -0.424 1.466 -2.343", "H 0.352 1.819 -1.045"], "intermediate 1": ["F -1.902 -0.393 -1.019", "Si -0.979 0.882 -1.565", "F -2.197 1.988 -1.027", "Ge 0.583 1.875 -0.038", "F 0.227 -0.290 -2.111", "O 1.411 -2.087 -0.471", "O 0.769 -1.282 2.070", "O -1.991 -1.041 1.775", "H -1.209 1.268 -2.976", "H 1.961 1.177 0.037", "H 0.017 1.916 1.402", "H 0.857 3.351 -0.423", "H 2.363 -2.051 -0.650", "H 1.050 -1.550 1.159", "H 1.011 -1.437 -1.091", "H 1.122 -0.386 2.182", "H -2.074 -0.822 0.831", "H -1.019 -1.121 1.913"], "saddle 1": ["F -1.048 0.815 1.215", "Si -1.883 0.223 -0.189", "F -2.833 -0.706 0.849", "Ge -0.039 0.933 -1.624", "F -2.444 -0.741 -1.493", "O -0.475 -1.735 0.193", "O 1.524 0.939 2.060", "O 2.199 -1.149 0.417", "H -2.824 1.374 -0.344", "H -0.548 1.900 -2.742", "H 0.675 -0.198 -2.422", "H 1.126 1.724 -0.956", "H 0.499 -1.557 0.212", "H -0.610 -2.307 -0.578", "H 0.577 0.931 1.799", "H 1.530 0.691 2.997", "H 2.508 -0.759 -0.415", "H 2.066 -0.378 1.022"], "intermediate 2": ["F 0.824 1.396 0.334", "Si 1.784 0.039 -0.220", "F 2.597 -1.431 -0.586", "Ge 0.153 -0.474 -1.995", "F 2.731 0.196 1.191", "O 0.629 -1.110 1.050", "O -2.011 -0.834 0.895", "O -1.818 1.864 0.568", "H 2.680 0.906 -1.065", "H -1.061 0.491 -2.184", "H -0.517 -1.886 -1.977", "H 0.845 -0.439 -3.399", "H -1.956 2.377 1.379", "H 0.875 -0.940 1.974", "H -2.085 0.152 0.826", "H -0.370 -1.012 1.004", "H -0.842 1.776 0.483", "H -2.457 -1.070 1.722"], "saddle 2": ["F 3.278 0.641 0.028", "Si 1.787 0.613 -0.739", "F 1.355 2.035 -0.018", "Ge 0.304 -0.532 1.982", "F 2.299 1.179 -2.197", "O -1.797 1.831 0.127", "O -1.043 -1.888 -1.150", "O -0.008 0.528 -1.295", "H 1.808 -0.851 -0.882", "H 0.404 -1.026 3.506", "H -0.487 -1.859 1.508", "H -1.064 0.289 2.244", "H -1.657 1.337 0.961", "H -2.705 1.616 -0.141", "H -0.387 -0.406 -1.321", "H -0.878 -2.035 -0.196", "H -0.517 -2.568 -1.601", "H -0.691 1.095 -0.816"], "intermediate 3": ["F 3.187 -2.112 0.685", "Si 2.342 -0.935 1.453", "F 1.358 -2.094 2.207", "Ge -2.810 0.769 -1.387", "F 3.205 0.267 0.622", "O 0.927 -0.378 0.636", "O -1.400 -1.286 0.830", "O 0.833 1.474 -1.110", "H 2.809 -0.426 2.753", "H -1.687 1.764 -1.978", "H -3.411 0.429 -2.829", "H -3.842 1.953 -1.086", "H 1.076 2.345 -0.755", "H 0.927 0.388 -0.053", "H -1.462 -2.196 0.493", "H -1.919 -0.728 0.171", "H -0.103 1.567 -1.396", "H -0.029 -0.801 0.743"], "saddle 3": ["F -1.049 -1.631 0.825", "Si -1.195 -0.222 1.768", "F -1.054 -1.115 3.143", "Ge -0.436 -1.237 -3.101", "F -1.267 1.209 2.699", "O 0.264 0.330 1.079", "O 1.362 2.656 1.677", "O 1.600 -0.696 -0.644", "H -2.532 0.047 1.210", "H -0.114 -1.113 -4.659", "H -1.770 -0.363 -3.147", "H -1.175 -2.648 -3.207", "H 0.918 -0.213 0.229", "H 0.640 1.226 1.332", "H 2.130 2.813 1.106", "H 0.768 3.404 1.503", "H 0.988 -0.882 -1.462", "H 1.922 -1.566 -0.350"], "the products' complex": ["F -2.707 0.331 0.163", "Si -1.695 -0.447 -1.006", "F -1.370 -1.631 0.092", "Ge 2.613 -1.079 -0.609", "F -0.701 -1.244 -2.162", "O -0.676 0.889 -0.976", "O 0.548 1.714 1.376", "O -1.845 1.038 2.703", "H -2.863 -0.590 -1.898", "H 1.756 -1.038 0.667", "H 2.300 -2.363 -1.397", "H 4.104 -1.069 -0.223", "H 0.084 0.797 -1.572", "H 0.125 1.436 0.530", "H 2.305 0.150 -1.481", "H 1.239 1.050 1.524", "H -0.951 1.308 2.400", "H -2.265 0.747 1.869"], "saddle 4": ["F -0.390 -0.429 -1.729", "Si 1.160 -0.356 -1.349", "F 1.707 0.672 -2.470", "Ge 0.473 -2.749 0.674", "F 1.402 0.495 -0.015", "O -1.808 2.098 -0.276", "O 0.593 3.465 -0.375", "O -1.642 -0.126 1.330", "H 1.959 -1.557 -1.533", "H 0.372 -3.906 -0.419", "H -0.203 -3.572 1.862", "H 1.982 -3.050 1.092", "H -1.745 1.303 0.308", "H -2.509 2.641 0.114", "H -0.262 2.974 -0.327", "H 1.259 2.797 -0.157", "H -1.364 0.105 2.231", "H -0.982 -0.804 1.038"], "intermediate 4": ["F 0.007 -0.127 -1.755", "Si 1.495 -0.138 -1.195", "F 2.339 0.785 -2.188", "Ge 0.102 -2.901 0.700", "F 1.527 0.603 0.211", "O -1.965 1.863 -0.148", "O 0.183 3.220 -1.218", "O -1.310 0.012 1.758", "H 2.081 -1.465 -1.154", "H 0.078 -3.576 -0.751", "H -0.583 -4.144 1.441", "H 1.601 -3.356 1.026", "H -1.721 1.194 0.541", "H -2.602 2.449 0.286", "H -0.566 2.736 -0.795", "H 0.860 3.272 -0.527", "H -0.655 0.382 2.371", "H -0.871 -0.809 1.399"], "held point 2": ["F 3.531 0.593 0.273", "Si 2.171 0.613 -0.557", "F 1.345 1.874 -0.050", "Ge -0.191 -0.527 2.293", "F 2.594 0.943 -2.060", "O -1.909 1.593 0.274", "O -0.812 -2.187 -1.100", "O -0.867 0.463 -2.004", "H 1.461 -0.645 -0.477", "H -0.145 -1.086 3.793", "H 1.388 -0.240 2.221", "H -0.052 -1.986 1.627", "H -1.487 1.005 0.960", "H -2.861 1.443 0.379", "H -1.295 0.910 -1.232", "H -0.559 -2.098 -0.163", "H -0.830 -1.260 -1.433", "H -1.481 0.590 -2.743"]}, "run_times": ["search by a learned potential (OrbMol-v2) plus a model of solvation, 2 runs (10 to 18 atoms): 170 to 1,188 s each on 16 vCPUs (AMD EPYC, Intel Xeon).", "convergence of saddles, with the descents to their ends, by B3LYP-D4 in C-PCM water, in PySCF, 11 runs (18 atoms): 268 to 575 s each on 8 vCPUs (AMD EPYC, Intel Xeon).", "relaxation of the lowest candidates by B3LYP-D4 in C-PCM water, in PySCF, 7 runs (18 atoms): 36 to 530 s each on 8 vCPUs (AMD EPYC, Intel Xeon).", "vibrations by B3LYP-D4 in C-PCM water, in PySCF, 12 runs (18 atoms): 223 to 319 s each on 16 vCPUs (AMD EPYC, Intel Xeon).", "def2-TZVPD single points in PySCF, in four functionals in SMD water, and in ωB97M-V also in C-PCM and a vacuum, 20 runs (2 to 18 atoms): 11 to 426 s each on 4 vCPUs (AMD EPYC, Intel Xeon).", "search by a learned potential (OrbMol-v2) plus a model of solvation, 4 runs (2 to 8 atoms): 11 to 22 s each on 4 vCPUs (AMD EPYC).", "relaxation of the lowest candidates by B3LYP-D4 in C-PCM water, in PySCF, 5 runs (2 to 10 atoms): 12 to 149 s each on 4 vCPUs (AMD EPYC, Intel Xeon).", "vibrations by B3LYP-D4 in C-PCM water, in PySCF, 5 runs (2 to 10 atoms): 7 to 81 s each on 4 vCPUs (AMD EPYC, Intel Xeon)."]}